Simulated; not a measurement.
{"material": "amorphous Si₈₅Al₁₅ oxynitride with 62% N", "family": "silicate glasses and oxynitrides", "design": {"base": "Si", "second": "Al", "second_percent": 15, "third": null, "third_percent": 0, "fourth": null, "fourth_percent": 0, "nitrogen": 62}, "nominal_atomic_percent": {"Al": 6.07, "N": 36.89, "O": 22.61, "Si": 34.42}, "method": "The learned potential PET-MAD-S 1.6 cooled 6 melts of about 100 atoms (starting temperature 3700 to 4200 K) at 82 to 93 K/ps, with its pressure corrected to DFT's, to 45% of their starting temperature, and then to 300 K in a few ps. r²SCAN+rVV10 then relaxed each glass's atoms and volume at 0 K. Springs kept the hot anions from pairing. So fast a quench leaves more disorder than a real glass has, and the composition may really crystallise or unmix. VASP then calculated the cells in r²SCAN+rVV10 at one k-point, without spin. A cell counts as relaxed if no force is over 0.15 eV/Å. A learned potential proposes how the ions follow a strain or a field, and directions in which it slides are pinned. That can leave one cell's modulus a fifth too high. The moduli are Voigt's averages, an upper bound. Neighbours are counted within 1.32 times the cation's usual distance to its three nearest anions, and their means are over the cations. The mean bond length averages each kind of bond's median. The formation energy is from the elements' crystals and molecules, whose runs had their own cutoff and k-meshes, with no correction. The electrons' responses are plain r²SCAN's. The spectrum is of independent electrons on a finer mesh, with the empty bands raised by HSE06's shift. Tauc's line is fitted where α is 30,000 to 200,000 per cm, and no gap is given where it ends well below the cells' lowest transitions. The index is at 633 nm, from ε∞ in a finite field, with that spectrum's dispersion.", "check_against_measurements": {"summary": "Against measurements on dense films and bulk glasses of oxides and oxynitrides, this method's mean error, and its root-mean-square error in a change, were: density 1% low and 5% (45 cases); Young's modulus 18% low and 21% (29 cases); index 1% high and 3% (34 cases); dielectric constant κ 3% low and 37% (76 cases); Tauc gap 13% low and 23% (31 cases, and 1 with no value). Over amorphous materials of all sorts, they were 1% high and 2% for 50 bond lengths, and 1% high and 13% for 53 coordination numbers. No formation energy or thermal conductivity was compared.", "properties": {"density": {"bar": "met", "least_change_taken_as_resolved": "12%"}, "Young's modulus": {"bar": "missed, with an error in a change of 21% (23% among films), against a bar of 11% and 64% for predicting no change", "least_change_taken_as_resolved": "26%"}, "refractive index": {"bar": "missed, with an error in a change of 4.1% among films, against a bar of 3.5% and 19% for predicting no change", "least_change_taken_as_resolved": "7%"}, "dielectric constant κ": {"bar": "missed, with an error in a change of 37% (45% among films), against a bar of 15% and 90% for predicting no change", "least_change_taken_as_resolved": "45%"}, "Tauc gap": {"bar": "missed, with an error in a change of 23%, against a bar of 9% and 39% for predicting no change", "least_change_taken_as_resolved": "26%"}, "mean bond length": {"bar": "missed, with an error in a change of 2.7% among films, against a bar of 2% and 22% for predicting no change", "least_change_taken_as_resolved": "4%"}, "mean coordination number": {"bar": "missed, with an error in a change of 13% (15% among films), against a bar of 10% and 69% for predicting no change", "least_change_taken_as_resolved": "17%"}}}, "density_g_per_cm3": {"mean": 2.802, "standard_error": 0.041, "cells": 6}, "youngs_modulus_gpa": {"mean": 173.709, "standard_error": 8.059, "cells": 6}, "refractive_index": {"mean": 1.834, "standard_error": 0.022, "cells": 4}, "static_dielectric_constant": {"mean": 7.079, "standard_error": 0.188, "cells": 4}, "tauc_gap_ev": {"mean": 4.856, "standard_error": 0.263, "cells": 4}, "mean_coordination": {"mean": 4.017, "standard_error": 0.018, "cells": 6}, "mean_bond_length_angstrom": {"mean": 1.726, "standard_error": 0.002, "cells": 6}, "formation_energy_ev_per_atom": {"mean": -1.726, "standard_error": 0.014, "cells": 6}, "reuss_lower_bound_on_youngs_modulus_gpa": 166.213, "neighbours": {"Al": {"N": {"number": 2.694, "median_distance_angstrom": 1.88}, "O": {"number": 1.417, "median_distance_angstrom": 1.804}}, "N": {"Al": {"number": 0.441, "median_distance_angstrom": 1.88}, "Si": {"number": 2.632, "median_distance_angstrom": 1.732}}, "O": {"Al": {"number": 0.375, "median_distance_angstrom": 1.804}, "Si": {"number": 1.801, "median_distance_angstrom": 1.634}}, "Si": {"N": {"number": 2.811, "median_distance_angstrom": 1.732}, "O": {"number": 1.189, "median_distance_angstrom": 1.634}}}, "spectrum": {"note": "Near and below the gap it includes the defect states that so fast a quench leaves.", "photon_energy_ev": [3.9, 4.4, 4.9, 5.4, 5.9, 6.4, 6.9, 7.4, 7.9], "epsilon_2": [0.0, 0.008, 0.071, 0.168, 0.318, 0.582, 0.978, 1.439, 1.951]}, "notes_on_the_results": {"remarks": ["HSE06's highest filled and lowest empty levels at Γ, which may be a defect's, lie 4.74, 4.27, 4.72, 4.20 eV apart in the cells. It puts the six levels on each side of the gap 0.94 eV further apart, on average, than r²SCAN does.", "Tauc's line is fitted to the cells' mean r²SCAN spectrum of independent electrons, raised by that much, where α is 30,000 to 200,000 cm⁻¹. α first reaches 10,000 cm⁻¹ at 4.95 eV and 100,000 cm⁻¹ at 6.55 eV.", "The cells' own indices are 1.830, 1.861, 1.773, 1.869, and those cells' mean density is 2.798 g/cm³."]}, "run_times": ["melt and quench on the learned potential PET-MAD-S 1.6 (with VASP's single points, to correct its pressure), 6 runs (99 to 101 atoms): 5,677 to 8,436 s each on 4 vCPUs (AMD EPYC).", "r²SCAN+rVV10 relaxation in VASP, 6 runs (99 to 101 atoms): 157 to 412 s each on 16 vCPUs (AMD EPYC, Intel Xeon).", "r²SCAN response to a field in VASP, 4 runs (99 to 101 atoms): 530 to 1,047 s each on 16 vCPUs (AMD EPYC, Intel Xeon).", "r²SCAN+rVV10 force constants in VASP, 4 runs (99 to 101 atoms): 413 to 717 s each on 16 vCPUs (AMD EPYC, Intel Xeon).", "r²SCAN+rVV10 elastic constants in VASP, 6 runs (99 to 101 atoms): 485 to 1,148 s each on 16 vCPUs (AMD EPYC, Intel Xeon).", "HSE06 levels in VASP, 4 runs (99 to 101 atoms): 94 to 132 s each on 16 vCPUs (AMD EPYC).", "r²SCAN optical spectrum in VASP, 4 runs (99 to 101 atoms): 345 to 1,259 s each on 16 vCPUs (AMD EPYC, Intel Xeon)."]}